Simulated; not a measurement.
{"film": "amorphous In–Ga–Zn oxide (In:Ga:Zn = 3:2:1)", "defect": "one H in an oxygen vacancy", "method": "Plane-wave PAW DFT in VASP 6.6.1, with the potentials In_d, Ga_d_GW, Zn, O and H, at 450 eV, in a periodic amorphous cell of about 72 metal atoms, made self-consistent at the one k-point (¼, ¼, ¼). Each run begins with a rough one in PBEsol, which in a charged cell gives a BRMIX warning, as it starts from neutral atoms. Every run is a single point at a structure that r²SCAN relaxed in our DFT code, in a cell that a learned potential had quenched. A defect's structure is a minimum from a search about one site. It needn't be the lowest there, nor its charge the stable one. The cell has one defect for about 100 O, and a uniform background cancels any charge. Its O are matched to the perfect film's by the least movement, which also names any vacant site, and a distance from the defect is from the nearest of that site and its H. r²SCAN and LAK are meta-GGAs, and HSE06 is a screened hybrid. A shift is a core electron's binding energy, as XPS sees it, less its element's mean in the perfect cell. An initial-state shift has no hole, and is that of the depth of r²SCAN's 1s level, for the metals too. A shift with the hole comes from the cost in total energy of taking an electron from one atom's O 1s, In 3d, Ga 2p or Zn 2p shell and out of the cell, while the valence electrons relax, without spin, and the atoms and the other core electrons are held. That cost less the 1s level's depth is set against its mean over eight O, or two atoms of that metal, drawn at random from the perfect cell, and the difference is added to the initial-state shift. A defect's cell is aligned with the perfect one on the levels of the half of the atoms that lie furthest from the defect. The atoms described are any hydroxyl's O, the nearest metal to any H on metal and, where electrons are trapped, the nearby metal or pair of metals whose spheres gain most s electrons in r²SCAN. Beside an H, those must also match the metals that hold the electrons in our DFT code. If that leaves no O or no metal, the most changed one is added, which is that within 4 Å whose 1s level the defect moves most, up or down. In, Ga and Zn count as bonded to O within 2.65, 2.35 and 2.5 Å, and to H within 2.45, 2.2 and 2.25, and H to O within 1.3. Sites with no such form, which can be most of them, give no value. Two sites that lead to one form count once, and a quantity is over those that have it in all its methods.", "film's_making": "The film is modelled by 8 cubic, periodic and stoichiometric cells of 174 atoms, with no surface and no hydrogen of their own. A learned potential cooled each from a melt, at 10 K/ps from 1,900 to 700 K, at no pressure. r²SCAN relaxed the cells to zero pressure, though a cube keeps a shear stress of about 1 GPa, and aged them: it put a vacancy (neutral, and +2) or a proton at each O, or a hydride beside each metal atom, relaxed, undid that and relaxed again, and kept any form that was over 0.04 eV lower with no O–O or metal–metal bond. A wider search can still find lower ones. A sputtered or ALD film isn't made so, and its structure may differ.", "known_errors": "An initial-state shift can have the wrong sign beside a defect: in our first 450 or so defects, r²SCAN's hole added 0.4 to 1.0 eV at a hydroxyl, and took 0.3 to 1.0 eV from a metal with trapped electrons, 0.2 ± 0.1 from a hydride's metal and 0.1 ± 0.2 from an O beside a vacancy. Beside a charged defect that was alone, with no free carriers, the shifts would be roughly 0.2 eV higher for each positive charge and lower for each negative one, which can be 100% of them, and that isn't added. The few drawn atoms leave the zero of the shifts with a hole unsure by about 0.04 eV, or 8% of a shift of 0.5 eV. In five defects' cells, a cutoff of 600 eV or four k-points moved r²SCAN's shifts by at most 0.01 eV, or 2% of their mean size. Between gases, such shifts were within about 5% of those of PySCF with all electrons, though each metal had only two or three gases. No larger cell was tried, and no second code has repeated a film.", "lab_check": "Against hydroxyls' measured O 1s shifts in eight crystalline hydroxides and oxyhydroxides, r²SCAN's were 14% (0.16 eV) off on average, mostly too small, which passes our bar of 25%. LAK's and HSE06's were 12% off. In amorphous InGaZnO₄, ZnGa₂O₄ and ZnAl₂O₄, seven separations of O 1s from a metal's line, less the same in that metal's own oxide, were 92% (0.23 eV) off in r²SCAN, which misses that bar, though the sources themselves scatter by 0.1 to 0.3 eV. The shifts of metal–metal bonds in GaSe and InSe had the right sign and were 33% too small, but are too few for a test. No shift at a vacancy or a hydride was checked.", "summary_of": "XPS shifts", "density_g/cm³": 6.15, "cells": 8, "the Ga 2p shift of a metal with a share of the trapped electrons at charge −1 (with two electrons trapped on metals), with the hole, in eV": {"values": 18, "how_many_of_those_are_of_a_form_that": {"is shallow in r²SCAN, and may ionise in a larger cell": 10, "lies over another that a wider search found at its site": 6, "is of a sort that in HSE06 is almost never as stable as charge +1, except in Ga-rich films with no In": 18, "leaves a lasting rearrangement of the film": 7}, "mean": {"r²SCAN": -0.44, "LAK": -0.47, "HSE06": -0.48}, "standard_deviation": {"r²SCAN": 0.29, "LAK": 0.3, "HSE06": 0.32}, "least": {"r²SCAN": -0.91, "LAK": -0.93, "HSE06": -0.98}, "most": {"r²SCAN": 0.07, "LAK": 0.07, "HSE06": 0.08}, "mean_by_the_atom's_neighbours,_or_for_a_hydroxyl's_H_by_its_O's": {"3 O (13 values)": {"r²SCAN": -0.51, "LAK": -0.55, "HSE06": -0.56}, "4 O (3 values)": {"r²SCAN": -0.14, "LAK": -0.15, "HSE06": -0.15}}}, "the Ga 2p shift of the nearest metal to an H on metal at charge +1, with the hole, in eV": {"values": 13, "how_many_of_those_are_of_a_form_that": {"leaves a lasting rearrangement of the film": 3, "lies over another that a wider search found at its site": 2}, "mean": {"r²SCAN": 0.11, "LAK": 0.13, "HSE06": 0.11}, "standard_deviation": {"r²SCAN": 0.29, "LAK": 0.3, "HSE06": 0.3}, "least": {"r²SCAN": -0.45, "LAK": -0.45, "HSE06": -0.47}, "most": {"r²SCAN": 0.46, "LAK": 0.48, "HSE06": 0.49}, "mean_by_the_atom's_neighbours,_or_for_a_hydroxyl's_H_by_its_O's": {"3 O and 1 H (7 values)": {"r²SCAN": 0.17, "LAK": 0.17, "HSE06": 0.17}, "4 O and 1 H (6 values)": {"r²SCAN": 0.05, "LAK": 0.07, "HSE06": 0.05}}}, "the Ga 2p shift of the nearest metal to an H on metal at charge −1 (with two electrons trapped on metals), with the hole, in eV": {"values": 15, "how_many_of_those_are_of_a_form_that": {"is shallow in r²SCAN, and may ionise in a larger cell": 11, "lies over another that a wider search found at its site": 7, "is of a sort that in HSE06 is almost never as stable as charge +1, except in Ga-rich films with no In": 15, "leaves a lasting rearrangement of the film": 4}, "mean": {"r²SCAN": -0.06, "LAK": -0.06, "HSE06": -0.07}, "standard_deviation": {"r²SCAN": 0.33, "LAK": 0.34, "HSE06": 0.35}, "least": {"r²SCAN": -0.46, "LAK": -0.46, "HSE06": -0.51}, "most": {"r²SCAN": 0.61, "LAK": 0.61, "HSE06": 0.64}, "mean_by_the_atom's_neighbours,_or_for_a_hydroxyl's_H_by_its_O's": {"3 O and 1 H (7 values)": {"r²SCAN": 0.04, "LAK": 0.02, "HSE06": 0.03}, "4 O and 1 H (8 values)": {"r²SCAN": -0.14, "LAK": -0.13, "HSE06": -0.16}}}, "the In 3d shift of a metal with a share of the trapped electrons at charge −1 (with two electrons trapped on metals), with the hole, in eV": {"values": 39, "how_many_of_those_are_of_a_form_that": {"is shallow in r²SCAN, and may ionise in a larger cell": 28, "lies over another that a wider search found at its site": 18, "is of a sort that in HSE06 is almost never as stable as charge +1, except in Ga-rich films with no In": 39, "leaves a lasting rearrangement of the film": 10}, "mean": {"r²SCAN": -0.43, "LAK": -0.45, "HSE06": -0.49}, "standard_deviation": {"r²SCAN": 0.29, "LAK": 0.3, "HSE06": 0.32}, "least": {"r²SCAN": -1.01, "LAK": -1.02, "HSE06": -1.13}, "most": {"r²SCAN": 0.0, "LAK": -0.02, "HSE06": -0.02}, "mean_by_the_atom's_neighbours,_or_for_a_hydroxyl's_H_by_its_O's": {"3 O (10 values)": {"r²SCAN": -0.45, "LAK": -0.47, "HSE06": -0.51}, "4 O (14 values)": {"r²SCAN": -0.43, "LAK": -0.45, "HSE06": -0.49}, "4 O and 1 H (3 values)": {"r²SCAN": -0.35, "LAK": -0.4, "HSE06": -0.4}, "5 O (10 values)": {"r²SCAN": -0.47, "LAK": -0.5, "HSE06": -0.55}}}, "the In 3d shift of the nearest metal to an H on metal at charge +1, with the hole, in eV": {"values": 10, "how_many_of_those_are_of_a_form_that": {"leaves a lasting rearrangement of the film": 1}, "mean": {"r²SCAN": 0.09, "LAK": 0.09, "HSE06": 0.08}, "standard_deviation": {"r²SCAN": 0.28, "LAK": 0.29, "HSE06": 0.3}, "least": {"r²SCAN": -0.25, "LAK": -0.29, "HSE06": -0.25}, "most": {"r²SCAN": 0.81, "LAK": 0.82, "HSE06": 0.85}, "mean_by_the_atom's_neighbours,_or_for_a_hydroxyl's_H_by_its_O's": {"4 O and 1 H (4 values)": {"r²SCAN": 0.22, "LAK": 0.21, "HSE06": 0.23}, "5 O and 1 H (6 values)": {"r²SCAN": 0.01, "LAK": 0.0, "HSE06": -0.01}}}, "the In 3d shift of the nearest metal to an H on metal at charge −1 (with two electrons trapped on metals), with the hole, in eV": {"values": 12, "how_many_of_those_are_of_a_form_that": {"is shallow in r²SCAN, and may ionise in a larger cell": 8, "lies over another that a wider search found at its site": 5, "is of a sort that in HSE06 is almost never as stable as charge +1, except in Ga-rich films with no In": 12, "leaves a lasting rearrangement of the film": 4}, "mean": {"r²SCAN": -0.12, "LAK": -0.14, "HSE06": -0.15}, "standard_deviation": {"r²SCAN": 0.25, "LAK": 0.26, "HSE06": 0.26}, "least": {"r²SCAN": -0.37, "LAK": -0.41, "HSE06": -0.4}, "most": {"r²SCAN": 0.55, "LAK": 0.55, "HSE06": 0.55}, "mean_by_the_atom's_neighbours,_or_for_a_hydroxyl's_H_by_its_O's": {"4 O and 1 H (9 values)": {"r²SCAN": -0.07, "LAK": -0.09, "HSE06": -0.1}, "5 O and 1 H (3 values)": {"r²SCAN": -0.28, "LAK": -0.31, "HSE06": -0.31}}}, "the O 1s shift of the most changed O within 4 Å at charge +1, with the hole, in eV": {"values": 25, "how_many_of_those_are_of_a_form_that": {"leaves a lasting rearrangement of the film": 5, "lies over another that a wider search found at its site": 2}, "mean": {"r²SCAN": 0.46, "LAK": 0.47, "HSE06": 0.48}, "standard_deviation": {"r²SCAN": 0.55, "LAK": 0.56, "HSE06": 0.57}, "least": {"r²SCAN": -0.79, "LAK": -0.83, "HSE06": -0.82}, "most": {"r²SCAN": 1.57, "LAK": 1.57, "HSE06": 1.63}, "mean_by_the_atom's_neighbours,_or_for_a_hydroxyl's_H_by_its_O's": {"Ga3 (3 values)": {"r²SCAN": 0.9, "LAK": 0.92, "HSE06": 0.92}, "In2Ga2 (4 values)": {"r²SCAN": 0.84, "LAK": 0.86, "HSE06": 0.89}, "In3Ga (5 values)": {"r²SCAN": 0.3, "LAK": 0.31, "HSE06": 0.32}, "InGa2 (3 values)": {"r²SCAN": -0.26, "LAK": -0.27, "HSE06": -0.27}, "InGa2Zn (3 values)": {"r²SCAN": 0.94, "LAK": 0.94, "HSE06": 0.97}}}, "the O 1s shift of the most changed O within 4 Å at charge −1 (with two electrons trapped on metals), with the hole, in eV": {"values": 32, "how_many_of_those_are_of_a_form_that": {"is shallow in r²SCAN, and may ionise in a larger cell": 22, "lies over another that a wider search found at its site": 14, "is of a sort that in HSE06 is almost never as stable as charge +1, except in Ga-rich films with no In": 32, "leaves a lasting rearrangement of the film": 9}, "mean": {"r²SCAN": -0.31, "LAK": -0.33, "HSE06": -0.33}, "standard_deviation": {"r²SCAN": 0.48, "LAK": 0.49, "HSE06": 0.5}, "least": {"r²SCAN": -1.04, "LAK": -1.06, "HSE06": -1.07}, "most": {"r²SCAN": 0.76, "LAK": 0.76, "HSE06": 0.79}, "mean_by_the_atom's_neighbours,_or_for_a_hydroxyl's_H_by_its_O's": {"In2Ga (8 values)": {"r²SCAN": -0.4, "LAK": -0.41, "HSE06": -0.42}, "In2GaZn (3 values)": {"r²SCAN": 0.11, "LAK": 0.09, "HSE06": 0.12}, "In3 (4 values)": {"r²SCAN": -0.88, "LAK": -0.9, "HSE06": -0.9}, "In3Zn (3 values)": {"r²SCAN": -0.2, "LAK": -0.22, "HSE06": -0.18}, "InGaZn (5 values)": {"r²SCAN": -0.42, "LAK": -0.44, "HSE06": -0.46}}}, "the Zn 2p shift of the nearest metal to an H on metal at charge −1 (with two electrons trapped on metals), with the hole, in eV": {"values": 4, "how_many_of_those_are_of_a_form_that": {"is of a sort that in HSE06 is almost never as stable as charge +1, except in Ga-rich films with no In": 4, "is shallow in r²SCAN, and may ionise in a larger cell": 3, "lies over another that a wider search found at its site": 2, "leaves a lasting rearrangement of the film": 1}, "mean": {"r²SCAN": -0.01, "LAK": -0.04, "HSE06": -0.03}, "standard_deviation": {"r²SCAN": 0.35, "LAK": 0.36, "HSE06": 0.35}, "least": {"r²SCAN": -0.39, "LAK": -0.43, "HSE06": -0.42}, "most": {"r²SCAN": 0.44, "LAK": 0.43, "HSE06": 0.42}}, "the change from the perfect film in the mean initial-state shift of the O within 4 Å of the defect at charge +1, in eV": {"values": 25, "how_many_of_those_are_of_a_form_that": {"leaves a lasting rearrangement of the film": 5, "lies over another that a wider search found at its site": 2}, "mean": {"r²SCAN": 0.11}, "standard_deviation": {"r²SCAN": 0.09}, "least": {"r²SCAN": -0.08}, "most": {"r²SCAN": 0.35}}, "the change from the perfect film in the mean initial-state shift of the O within 4 Å of the defect at charge −1 (with two electrons trapped on metals), in eV": {"values": 32, "how_many_of_those_are_of_a_form_that": {"is shallow in r²SCAN, and may ionise in a larger cell": 22, "lies over another that a wider search found at its site": 14, "is of a sort that in HSE06 is almost never as stable as charge +1, except in Ga-rich films with no In": 32, "leaves a lasting rearrangement of the film": 9}, "mean": {"r²SCAN": -0.04}, "standard_deviation": {"r²SCAN": 0.11}, "least": {"r²SCAN": -0.19}, "most": {"r²SCAN": 0.29}}, "the change from the perfect film in the number of the cell's O with an initial-state shift of over +0.8 eV at charge +1": {"values": 25, "how_many_of_those_are_of_a_form_that": {"leaves a lasting rearrangement of the film": 5, "lies over another that a wider search found at its site": 2}, "mean": {"r²SCAN": 0.6}, "standard_deviation": {"r²SCAN": 0.96}, "least": {"r²SCAN": -1.0}, "most": {"r²SCAN": 4.0}}, "the change from the perfect film in the number of the cell's O with an initial-state shift of over +0.8 eV at charge −1 (with two electrons trapped on metals)": {"values": 32, "how_many_of_those_are_of_a_form_that": {"is shallow in r²SCAN, and may ionise in a larger cell": 22, "lies over another that a wider search found at its site": 14, "is of a sort that in HSE06 is almost never as stable as charge +1, except in Ga-rich films with no In": 32, "leaves a lasting rearrangement of the film": 9}, "mean": {"r²SCAN": 0.06}, "standard_deviation": {"r²SCAN": 0.67}, "least": {"r²SCAN": -1.0}, "most": {"r²SCAN": 2.0}}}